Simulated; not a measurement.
{"formula": "Sc4Pt2Cu", "space_group": "R-3m", "property": "orbital make-up of the electronic states", "method": {"name": "r²SCAN, with Löwdin's projections of the states", "program": "our DFT code", "known_error": "In our tests on 61 crystals, our DFT code and VASP agreed within 0.05 eV on a centre and 1 point on a share nine times in ten, but another choice of orbitals often changes a share by 10 to 60% of itself, and typically moves a centre by 0.1 eV, or by 0.3 for an early metal's d and 0.7 for a metal's p."}, "notes": ["Our DFT code projects the states on free atoms' orbitals, made orthogonal by Löwdin's method, and our own script averages over energy, so counts and shares are approximate.", "A shell's centre is the mean energy of the middle 80% of its filled states, over all its element's atoms, and its marks are the means around their 10% and 90% points. Its count includes its share of the bonds, so a formally empty shell has one too.", "Energies are from the Fermi level, and states are counted down to −12 eV, or −17 for Sc 3d. A shell may have gaps between its marks, so its centre is a mean and needn't be a level. Weight in a distant band can pull a mark far out, and the centre too.", "Densities of states are of both spins, and are converged to about 5%, except beside narrow peaks and in dips. Those at the Fermi level are averaged over about 0.1 eV, so beside a steep edge they take in its tail.", "The rest of the states lies in shells that aren't named, such as most elements' outer s, or in no orbital, as between the atoms. Most metals' empty p shells aren't projected on, so their neighbours' counts and shares take in part of that weight.", "The d shell of Sc is wide enough to take in part of the neighbours' states, so its weight in the filled states and at the Fermi level can be too high.", "These states are calculated without spin–orbit coupling, which would split Pt 5d."], "structure": {"cell": {"a": 4.589, "c": 22.218}, "sites": [["Sc", "6c", 0, 0, 0.1269], ["Sc", "6c", 0, 0, 0.3776], ["Pt", "6c", 0, 0, 0.2518], ["Cu", "3a", 0, 0, 0]], "relaxed_in": "r²SCAN", "starting_structure": "a calculated one from the Alexandria database"}, "values": {"filled_shells": {"Sc 3d": {"electrons_per_atom": 1.8, "centre_eV": -2.27, "lower_mark_eV": -4.7, "upper_mark_eV": -0.2}, "Pt 5d": {"electrons_per_atom": 9.0, "centre_eV": -4.12, "lower_mark_eV": -4.6, "upper_mark_eV": -3.2}, "Cu 3d": {"electrons_per_atom": 9.7, "centre_eV": -3.24, "lower_mark_eV": -4.3, "upper_mark_eV": -2.8}}, "states_at_the_fermi_level_per_eV_per_atom": 0.69, "mean_states_per_eV_per_atom_in_ranges_from_the_fermi_level": {"−1.5 to 0 eV": 0.52, "−0.3 to 0 eV": 0.71, "0 to 0.3 eV": 0.64, "0 to 1.5 eV": 1.06}, "shares_at_the_fermi_level_percent": {"Sc 3d": 60, "Pt 5d": 6, "Cu 3d": 4, "the rest": 30}, "states_at_the_fermi_level_per_eV_per_atom_of_its_element": {"Sc 3d": 0.73, "Pt 5d": 0.15, "Cu 3d": 0.18}}, "ground_state": {"method": "r²SCAN", "program": "our DFT code", "energy_above_hull_meV_per_atom": 35, "magnetic_order": "none"}, "notes_on_the_results": {"notes": ["Within 1.5 eV of the Fermi level the density of states, per eV and atom and averaged over about 0.1 eV, is highest (1.39) at +1.15 eV. Within 1.5 eV of the Fermi level it is lowest (0.21) at −1.25 eV."]}, "run_times": {"this_property": ["Our DFT code, r²SCAN single point with density of states (7 atoms, 9×9×9 k-mesh, 17×17×17 k-mesh for the density of states): 19 s on 16 vCPUs (AMD EPYC)."]}}